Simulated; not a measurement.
{"formula": "Hf2Ta2Ru", "space_group": "I4/mmm", "property": "optical response and colour of a metal", "method": {"name": "r²SCAN", "program": "dft", "known_error": "In our tests on 21 metals, its reflectance near 633 nm missed the measured one by 4 percentage points in the median, but by 19 to 28 in copper, TiN and AuAl₂, and in an earlier test by 38 in VN."}, "notes": ["The spectrum is that of independent particles, without local fields or spin–orbit coupling. The free electrons' damping isn't calculated, but taken as 0.1 eV. The transitions between bands are smeared by 0.1 eV, and their lifetimes, which would smooth peaks and dips, are left out.", "A reflectance is a flat surface's at normal incidence, and the colour is that of its mirror reflection in daylight. They and ε are means over polarisations. The film is free-standing and has that mean ε, and the sunlight is AM1.5G. The sphere is far smaller than the wavelength, and a value for a range is a mean over photon energy.", "The lowest plasmon is taken as the first energy at which ε₁ rises through zero with an ε₂ under 2, or under 5 if that zero is sharp. The strongest peak of energy loss can lie far higher. Over 8 eV ε₁ often grazes zero, so the plasmon can be many eV wide, and another zero could have counted. Its energy hasn't been tested against measurement."], "structure": {"cell": {"a": 3.295, "c": 16.828}, "sites": [["Hf", "4e", 0, 0, 0.4054], ["Ta", "4e", 0, 0, 0.2054], ["Ru", "2a", 0, 0, 0]], "relaxed_in": "r²SCAN", "starting_structure": "a calculated one from the Alexandria database"}, "values": {"unscreened_plasma_energy_of_free_electrons_eV": 5.16, "least_unscreened_plasma_energy_over_polarisations_eV": 2.79, "polarisation_of_plasmon_and_onset": "across c", "lowest_plasmon_eV": 20.21, "interband_onset_eV": null, "reflectance_percent": {"450 nm": 52, "550 nm": 54, "633 nm": 52, "650 nm": 52}, "permittivity_at_633_nm": {"ε1": 4.0, "ε2": 20}, "interband_ε2": {"0.5 eV": 67, "0.75 eV": 48, "1 eV": 34, "1.25 eV": 23, "1.5 eV": 19, "2 eV": 20, "3 eV": 15, "5 eV": 12}, "colour_CIELAB": {"L*": 78, "a*": -2, "b*": 2, "C*": 2}, "sunlight_absorbed_by_an_opaque_piece_percent": 40, "daylight_through_a_10_nm_film_percent": 21, "width_of_hyperbolic_range_eV": 0.0, "absorption_of_a_small_sphere_in_water_um2_per_um3": {"400 to 700 nm": 13, "700 to 1350 nm": 5.8}, "mean_interband_ε2_from_800_to_2500_nm": 36}, "ground_state": {"method": "r²SCAN", "program": "dft", "energy_above_hull_meV_per_atom": 71, "magnetic_order": "none"}, "notes_on_the_results": {"notes": ["The free electrons' plasma energy is 5.16 eV (6.0 across c and 2.8 along c). The plasmon is given for light polarised across c, where the crystal conducts best. That polarisation's ε₁ first rises through zero at 1.92 eV, but with an ε₂ of 20 that is too damped to count as a plasmon. The lowest zero that is sharp, or has little loss, is the plasmon at 20.21 eV.", "For light polarised across c, the ε₂ of the transitions between bands is already over 1 at 0.3 eV, the lowest energy that is looked at, so no onset is given. A clear window, in which it stays under 1 just above the plasmon, is looked for only where the plasmon lies under 5 eV.", "At 633 nm, depending on the polarisation, it reflects 53% across c and 49% along c, a contrast of 4 points.", "The absorption of a small sphere of it in water has no strong, clear peak between 0.5 and 5 eV, but rises to 44 μm² per μm³ by 5 eV. The sphere's plasmon needs ε₁ near −3.5 and a small ε₂.", "From 2.58 eV to 3.09 eV, ε₁ is negative for one polarisation and positive for another, and that is the widest of several such stretches. But to count as hyperbolic it has to be larger in size than ε₂ in both, and no such range is 0.05 eV wide. Within that stretch it comes nearest at 2.84 eV, where ε is −2.2 + 16i across c and 3.9 + 17i along c."]}, "run_times": {"this_property": ["r²SCAN single point with independent-particle optics (5 atoms, 675 k-points, 102 bands, k·p interpolation between the k-points): 52 s on 4 vCPUs (AMD EPYC)."]}}